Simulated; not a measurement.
{"formula": "Bi6SeO12", "space_group": "R-3", "property": "orbital make-up of the electronic states", "method": {"name": "r²SCAN, with Löwdin's projections of the states", "program": "our DFT code", "known_error": "In our tests on 61 crystals, our DFT code and VASP agreed within 0.05 eV on a centre and 1 point on a share nine times in ten, but another choice of orbitals often changes a share by 10 to 60% of itself, and typically moves a centre by 0.1 eV, or by 0.3 for an early metal's d and 0.7 for a metal's p."}, "notes": ["Our DFT code projects the states on free atoms' orbitals, made orthogonal by Löwdin's method, and our own script averages over energy, so counts and shares are approximate.", "A shell's centre is the mean energy of the middle 80% of its filled states, over all its element's atoms, and its marks are the means around their 10% and 90% points. Its count includes its share of the bonds, so a formally empty shell has one too.", "What a shell has below the lowest energy that is counted, as in the 2s bands of N, O and F, is left out, so its count can be short.", "Energies are from the valence-band top, and states are counted down to −12 eV, or −17 for Bi 6s. A shell may have gaps between its marks, so its centre is a mean and needn't be a level. Weight in a distant band can pull a mark far out, and the centre too.", "The shares of the highest filled and the lowest empty state are means over any states that are degenerate with them. Those within 0.3 eV can differ, since a flatter band nearby can outweigh that state.", "The rest of the states lies in shells that aren't named, such as most elements' outer s, or in no orbital, as between the atoms.", "These states are calculated without spin–orbit coupling, which would split Bi 6p and Se 4p.", "The remaining notes are on the crystal's structure and ground state.", "With spin–orbit coupling a gap in r²SCAN is usually too narrow, so it needn't be nearer the real one than the gap without."], "structure": {"cell": {"a": 10.412, "c": 9.186}, "sites": [["Bi", "18f", 0.0471, 0.2372, 0.6597], ["Se", "3a", 0, 0, 0], ["O", "18f", 0.0363, 0.161, 0.8894], ["O", "18f", 0.0399, 0.203, 0.3922]], "relaxed_in": "r²SCAN", "starting_structure": "a calculated one from the Alexandria database"}, "values": {"filled_shells": {"Bi 6s": {"electrons_per_atom": 1.7, "centre_eV": -8.08, "lower_mark_eV": -10.2, "upper_mark_eV": -0.8}, "Bi 6p": {"electrons_per_atom": 1.4, "centre_eV": -3.59, "lower_mark_eV": -5.8, "upper_mark_eV": -1.2}, "Se 4p": {"electrons_per_atom": 1.5, "centre_eV": -6.16, "lower_mark_eV": -8.2, "upper_mark_eV": -4.5}, "O 2p": {"electrons_per_atom": 5.0, "centre_eV": -2.47, "lower_mark_eV": -6.3, "upper_mark_eV": -0.6}}, "shares_within_0.3_eV_of_the_valence_band_top_percent": {"O 2p": 76, "Bi 6s": 14, "Bi 6p": 7, "the rest": 2}, "shares_within_0.3_eV_of_the_conduction_band_bottom_percent": {"O 2p": 37, "Bi 6p": 30, "Bi 6s": 3, "the rest": 29}, "shares_of_the_highest_filled_state_percent": {"O 2p": 75, "Bi 6s": 16, "Bi 6p": 7, "the rest": 2}, "shares_of_the_lowest_empty_state_percent": {"Bi 6p": 35, "O 2p": 34, "the rest": 30}}, "ground_state": {"method": "r²SCAN", "program": "our DFT code", "energy_above_hull_meV_per_atom": 103, "magnetic_order": "none"}, "notes_on_the_results": {"notes": ["The remaining notes are on the crystal's structure and ground state.", "Without spin–orbit coupling, a wide gap in r²SCAN of an oxide of Bi is typically within about 10% of the measured edge of absorption."]}, "run_times": {"this_property": ["Our DFT code, r²SCAN single point with density of states (19 atoms, 4×4×4 k-mesh, 9×9×9 k-mesh for the density of states): 21 s on 16 vCPUs (AMD EPYC)."]}}